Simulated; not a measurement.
{"material": "amorphous Hf₇₁Al₂₂Ti₇ oxide", "family": "amorphous high-κ oxides", "design": {"base": "Hf", "second": "Al", "second_percent": 22, "third": "Ti", "third_percent": 7, "fourth": null, "fourth_percent": 0, "nitrogen": 0}, "nominal_atomic_percent": {"Al": 7.61, "Hf": 24.57, "O": 65.4, "Ti": 2.42}, "method": "One cell of this glass, which learned potentials quenched from the melt and DFT then relaxed. One cell's values scatter about the glass's. Springs kept the hot anions from pairing. So fast a quench leaves more disorder than a real glass has, and the composition may really crystallise or unmix. VASP then calculated the cells in r²SCAN+rVV10 at one k-point, without spin. A cell counts as relaxed if no force is over 0.15 eV/Å. A learned potential proposes how the ions follow a strain or a field, and directions in which it slides are pinned. That can leave one cell's modulus a fifth too high. The moduli are Voigt's averages, an upper bound. Neighbours are counted within 1.32 times the cation's usual distance to its three nearest anions, and their means are over the cations. The mean bond length averages each kind of bond's median. The formation energy is from the elements' crystals and molecules, whose runs had their own cutoff and k-meshes, with no correction. The electrons' responses are plain r²SCAN's. The spectrum is of independent electrons on a finer mesh, with the empty bands raised by HSE06's shift. Tauc's line is fitted where α is 30,000 to 200,000 per cm, and no gap is given where it ends well below the cells' lowest transitions. The index is at 633 nm, from ε∞ in a finite field, with that spectrum's dispersion.", "check_against_measurements": {"summary": "Against measurements on dense films and bulk glasses of oxides and oxynitrides, this method's mean error, and its root-mean-square error in a change, were: density 1% low and 5% (45 cases); Young's modulus 18% low and 21% (29 cases); index 1% high and 3% (34 cases); dielectric constant κ 3% low and 37% (76 cases); Tauc gap 13% low and 23% (31 cases, and 1 with no value). Over amorphous materials of all sorts, they were 1% high and 2% for 50 bond lengths, and 1% high and 13% for 53 coordination numbers. No formation energy or thermal conductivity was compared.", "properties": {"density": {"bar": "met", "least_change_taken_as_resolved": "12%"}, "Young's modulus": {"bar": "missed, with an error in a change of 21% (23% among films), against a bar of 11% and 64% for predicting no change", "least_change_taken_as_resolved": "26%"}, "refractive index": {"bar": "missed, with an error in a change of 4.1% among films, against a bar of 3.5% and 19% for predicting no change", "least_change_taken_as_resolved": "7%"}, "dielectric constant κ": {"bar": "missed, with an error in a change of 37% (45% among films), against a bar of 15% and 90% for predicting no change", "least_change_taken_as_resolved": "57%"}, "Tauc gap": {"bar": "missed, with an error in a change of 23%, against a bar of 9% and 39% for predicting no change", "least_change_taken_as_resolved": "26%"}, "mean bond length": {"bar": "missed, with an error in a change of 2.7% among films, against a bar of 2% and 22% for predicting no change", "least_change_taken_as_resolved": "4%"}, "mean coordination number": {"bar": "missed, with an error in a change of 13% (15% among films), against a bar of 10% and 69% for predicting no change", "least_change_taken_as_resolved": "17%"}}}, "atoms_in_the_cell": {"Al": 8, "Hf": 25, "O": 66, "Ti": 2}, "density_g_per_cm3": 8.086, "youngs_modulus_gpa": 165.18, "mean_coordination": 5.914, "mean_bond_length_angstrom": 2.044, "formation_energy_ev_per_atom": -3.621, "static_dielectric_constant": 17.202, "refractive_index": 2.034, "tauc_gap_ev": 5.082, "bulk_modulus_gpa": 144.315, "shear_modulus_gpa": 63.082, "electronic_dielectric_constant": 4.026, "hse06_gap_between_levels_at_gamma_ev": 4.797, "failures": [], "structure_from_the_learned_potential": {"cubic_cell_side_angstrom": 10.637, "positions_angstrom": {"Al": [[1.134, 5.818, 0.639], [9.678, 3.75, 10.46], [5.232, 1.612, 0.476], [2.373, 8.014, 9.383], [9.457, 7.001, 1.829], [7.084, 9.324, 8.365], [4.933, 9.678, 9.957], [0.097, 9.074, 0.264]], "Hf": [[3.995, 6.453, 4.318], [0.111, 0.951, 5.275], [1.658, 8.664, 3.137], [2.965, 3.452, 2.338], [2.248, 3.755, 6.343], [1.339, 6.99, 6.319], [8.555, 3.256, 7.361], [4.826, 2.073, 7.744], [3.164, 0.675, 4.179], [8.973, 8.54, 4.461], [6.394, 4.254, 9.879], [8.674, 2.784, 2.987], [4.135, 6.636, 1.077], [2.148, 0.337, 8.562], [6.928, 0.134, 5.146], [2.502, 3.393, 9.882], [4.092, 5.831, 7.945], [9.333, 6.436, 9.092], [8.244, 0.989, 10.024], [4.5, 8.972, 6.583], [10.015, 9.294, 7.667], [5.84, 3.218, 4.68], [6.986, 5.91, 6.357], [5.367, 9.395, 2.607], [0.581, 1.257, 1.402]], "O": [[6.778, 2.422, 0.189], [2.849, 7.103, 2.602], [2.728, 5.071, 0.663], [7.326, 1.793, 4.064], [2.804, 7.794, 7.621], [6.586, 9.502, 6.635], [2.209, 1.503, 2.604], [3.034, 5.678, 5.981], [10.154, 1.384, 3.285], [0.082, 5.784, 2.042], [4.966, 10.153, 4.688], [1.401, 10.207, 4.42], [3.073, 8.153, 5.099], [1.925, 1.938, 5.399], [4.478, 3.865, 9.123], [9.34, 2.542, 1.072], [4.926, 8.554, 0.761], [7.96, 6.503, 2.498], [9.507, 4.257, 3.874], [5.882, 1.617, 6.09], [0.91, 6.924, 4.293], [3.928, 2.75, 0.7], [8.983, 10.344, 5.473], [6.867, 3.843, 2.832], [9.39, 2.588, 9.146], [10.057, 8.364, 2.799], [8.326, 8.024, 8.294], [8.535, 10.615, 8.254], [2.305, 4.773, 8.217], [5.856, 5.546, 0.766], [6.801, 10.164, 9.978], [4.341, 3.599, 6.359], [3.391, 9.739, 2.846], [10.515, 8.439, 5.929], [0.232, 7.196, 8.091], [4.694, 0.92, 9.545], [0.576, 5.052, 5.991], [9.677, 0.004, 0.334], [7.274, 9.413, 3.631], [8.178, 7.027, 5.329], [5.348, 8.749, 8.502], [4.246, 2.401, 3.737], [8.318, 4.91, 10.259], [5.167, 6.99, 6.348], [6.15, 5.586, 8.286], [1.23, 3.256, 1.097], [5.837, 5.369, 4.609], [8.732, 5.234, 7.583], [1.456, 7.509, 0.197], [0.713, 9.399, 9.225], [0.654, 0.188, 7.16], [5.558, 0.447, 1.685], [3.135, 9.579, 9.68], [2.665, 2.329, 8.012], [9.743, 2.421, 6.103], [6.786, 2.729, 8.319], [7.296, 3.957, 5.937], [3.739, 6.778, 9.681], [1.095, 9.849, 1.516], [0.199, 5.01, 9.988], [4.288, 5.03, 2.737], [3.724, 0.16, 7.121], [1.951, 4.22, 3.973], [9.52, 7.672, 0.2], [5.387, 7.308, 2.975], [1.54, 1.482, 10.102]], "Ti": [[6.432, 5.615, 2.657], [0.419, 5.159, 4.056]]}}, "structure_relaxed_by_dft": {"cubic_cell_side_angstrom": 10.618, "positions_angstrom": {"Al": [[1.13, 5.806, 0.644], [9.676, 3.744, 10.44], [5.21, 1.61, 0.486], [2.345, 7.994, 9.353], [9.435, 6.983, 1.82], [7.074, 9.313, 8.363], [4.915, 9.657, 9.938], [0.09, 9.062, 0.272]], "Hf": [[3.989, 6.436, 4.313], [0.123, 0.954, 5.26], [1.665, 8.647, 3.127], [2.948, 3.445, 2.341], [2.238, 3.739, 6.329], [1.347, 6.992, 6.297], [8.552, 3.26, 7.345], [4.818, 2.073, 7.732], [3.165, 0.669, 4.167], [8.973, 8.529, 4.449], [6.376, 4.249, 9.867], [8.649, 2.777, 2.966], [4.111, 6.633, 1.062], [2.149, 0.336, 8.553], [6.919, 0.129, 5.142], [2.492, 3.394, 9.865], [4.085, 5.811, 7.918], [9.333, 6.425, 9.069], [8.222, 1.012, 10.009], [4.498, 8.955, 6.572], [9.997, 9.295, 7.654], [5.832, 3.206, 4.67], [6.981, 5.898, 6.344], [5.373, 9.369, 2.607], [0.576, 1.248, 1.394]], "O": [[6.754, 2.424, 0.2], [2.846, 7.077, 2.6], [2.72, 5.058, 0.67], [7.342, 1.796, 4.09], [2.81, 7.797, 7.596], [6.585, 9.483, 6.634], [2.206, 1.497, 2.593], [3.023, 5.667, 5.972], [10.143, 1.401, 3.281], [0.07, 5.763, 2.033], [4.965, 10.117, 4.681], [1.395, 10.185, 4.411], [3.049, 8.133, 5.088], [1.94, 1.926, 5.382], [4.471, 3.856, 9.096], [9.308, 2.523, 1.052], [4.924, 8.538, 0.757], [7.935, 6.477, 2.467], [9.457, 4.26, 3.869], [5.857, 1.606, 6.074], [0.906, 6.909, 4.275], [3.92, 2.759, 0.701], [8.978, 10.339, 5.468], [6.842, 3.822, 2.823], [9.386, 2.587, 9.122], [10.046, 8.343, 2.783], [8.318, 8.012, 8.285], [8.519, 10.609, 8.242], [2.298, 4.764, 8.198], [5.818, 5.523, 0.769], [6.771, 10.169, 9.959], [4.33, 3.604, 6.353], [3.393, 9.71, 2.841], [10.489, 8.422, 5.917], [0.265, 7.196, 8.088], [4.655, 0.924, 9.534], [0.574, 5.054, 5.989], [9.654, 0.003, 0.338], [7.274, 9.398, 3.618], [8.164, 7.013, 5.299], [5.342, 8.72, 8.489], [4.234, 2.397, 3.732], [8.307, 4.895, 10.224], [5.16, 6.977, 6.312], [6.14, 5.571, 8.264], [1.209, 3.258, 1.095], [5.834, 5.354, 4.597], [8.724, 5.24, 7.55], [1.46, 7.498, 0.212], [0.712, 9.384, 9.217], [0.664, 0.179, 7.143], [5.539, 0.463, 1.71], [3.127, 9.547, 9.66], [2.65, 2.325, 7.995], [9.799, 2.457, 6.113], [6.784, 2.704, 8.316], [7.267, 3.938, 5.947], [3.716, 6.756, 9.654], [1.099, 9.837, 1.515], [0.209, 5.006, 9.96], [4.277, 5.015, 2.744], [3.721, 0.16, 7.109], [1.935, 4.203, 3.982], [9.506, 7.656, 0.193], [5.38, 7.293, 2.971], [1.545, 1.482, 10.095]], "Ti": [[6.405, 5.596, 2.65], [0.397, 5.145, 4.069]]}}, "run_times": ["melt and quench on the learned potential PET-MAD-S 1.6 (with VASP's single points, to correct its pressure), 6 runs (96 to 104 atoms): 5,629 to 7,741 s each on 4 vCPUs (AMD EPYC).", "r²SCAN+rVV10 relaxation in VASP, 6 runs (96 to 104 atoms): 406 to 1,064 s each on 16 vCPUs (AMD EPYC, Intel Xeon).", "r²SCAN response to a field in VASP, 4 runs (101 to 104 atoms): 864 to 2,070 s each on 16 vCPUs (AMD EPYC, Intel Xeon).", "r²SCAN+rVV10 force constants in VASP, 4 runs (101 to 104 atoms): 651 to 1,044 s each on 16 vCPUs (AMD EPYC).", "r²SCAN+rVV10 elastic constants in VASP, 5 runs (96 to 104 atoms): 1,457 to 1,765 s each on 16 vCPUs (AMD EPYC).", "HSE06 levels in VASP, 4 runs (101 to 104 atoms): 242 to 286 s each on 16 vCPUs (AMD EPYC, Intel Xeon).", "r²SCAN optical spectrum in VASP, 4 runs (101 to 104 atoms): 586 to 1,066 s each on 16 vCPUs (AMD EPYC, Intel Xeon).", "r²SCAN+rVV10 elastic constants in VASP, with no result: 1,363 s on 16 vCPUs (Intel Xeon)."]}